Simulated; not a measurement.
{"material": "ScGa₂ on GaN(000-1)", "family": "contacts to nitride semiconductors", "design": {"semiconductor": "GaN", "face": "(000-1)", "contact": "ScGa2"}, "name": "ScGa₂ on GaN(000-1)", "semiconductor": "GaN", "semiconductor_face": "(000-1)", "contact": "ScGa2", "contact_structure": "relaxed from COD 1523235", "contact_space_group": "Imma", "spin": "none, so any magnetic order is left out", "terminating_element": null, "segregated_element": null, "method": "Periodic cells of alternating semiconductor and contact, each with two interfaces and its own orientation of the contact, which takes the strain. The learned potential PET-MAD chose each cell's endings and arrangement. Our DFT code then relaxed all but the semiconductor's middle in r²SCAN (PAW, 480 eV). A barrier joins r²SCAN's Fermi level to the bulk's HSE06 band edges through the electrostatic potential in that middle, with spin–orbit coupling in the valence edge. It is the named face's, and the interface energy is the mean of that face's and the opposite one's. The interface energy is against the bulk semiconductor and the strained contact, whose strain energy is the learned potential's, at the chemical potentials given, which are in the middle of any range that is left free, and against the pure element for any added atoms. That with no reservoir has each cell at the potentials that favour it least, of those that the two crystals allow. A relaxation has settled once its forces are under 0.12 eV/Å and the next step promises under 0.03 eV, or once they are under 0.35 eV/Å and two steps have gained under 0.03 eV.", "check_against_measurements": {"summary": "This method failed its comparison with measurements on such contacts. Against published electron barriers of 13 contacts on GaN and AlN, it was 1.16 eV off (root mean square), though studies of n-type and p-type layers differ by more than that among themselves. Within one study, the difference between two contacts was 1.00 eV off, which is worse than the 0.42 eV of predicting none. AlGaN₂, BN, most compounds and interface energies are unchecked. That comparison came before the search was made to favour stoichiometric faces, and a rerun of most of its cases was still worse than predicting none. The calculated gaps of GaN and AlN are 3.15 and 5.61 eV, against a measured 3.43 (Liu et al., MRS Proceedings) and 6.02 (Physical Review B 82, 075208, 2010). So these values are this method's, and aren't known to be a real contact's.", "properties": {}}, "notes": ["on this polar face the barrier is rough, as the potential's slope in the semiconductor's middle is followed in a straight line to the face", "every interface is clean and at 0 K; the search lets the outer 3 to 4 Å of each crystal mix, which for a reactive metal can take up most or all of the contact, as that may be only 11 Å thick", "the search is short and can miss the lowest arrangement, and the barriers have no image lowering or band bending", "the k-mesh is shifted to leave out the zone's centre, so states at a band's very edge aren't sampled; a negative barrier means that the Fermi level lies in the band, and its size is rough", "VASP supplied the band edges' small steps from the k-mesh to the true extrema, and the spin–orbit shift", "in choosing the cells, any more or less N than a stoichiometric face has was priced at whichever end of the semiconductor's range of chemical potentials favours it least", "the search could add or remove outer atoms, so the element that meets the contact needn't be the one that usually ends this face"], "caution": "Some of these results are doubtful; see the notes after them.", "electron_barrier_eV": 0.45, "hole_barrier_eV": 2.7, "hse06_band_gap_eV": 3.15, "interface_energy_J_per_m2": 0.57, "interface_energy_with_no_reservoir_J_per_m2": 1.53, "values_are": "means over the cells", "cells_without_a_result": 0, "barrier_standard_error_eV": 0.2, "barrier_standard_error_is": "from these cells' scatter", "chemical_potentials_against_the_elements_eV": {"Ga": -0.48, "N": -0.83, "Sc": -0.96}, "cells": [{"contact_face": "(101)", "contact_strains_percent": [6.1, -0.7], "area_angstrom2": 61.6, "formula": "Ga79N60Sc18", "electron_barrier_eV": 0.64, "hole_barrier_eV": 2.51, "interface_energy_J_per_m2": 0.52, "rough_electron_barrier_at_the_opposite_face_eV": 0.86, "depth_of_the_deepest_atom_whose_bonding_differs_from_the_bulks_angstrom": 5.1, "k_mesh": [6, 2, 1], "largest_force_eV_per_angstrom": 0.113, "relaxation_settled": true, "thickest_mixed_layer_angstrom": 1.2, "contact_atoms": 42, "contact_atoms_over_3.6_angstrom_from_the_semiconductors": 22, "structure_from_the_learned_potential": {"lattice_angstrom": [[4.783, 2.761, 0.0], [-7.971, 8.284, 0.0], [0.741, -3.974, 34.297]], "species": ["Ga", "Ga", "Ga", "Ga", "Ga", "Ga", "Ga", "Sc", "Sc", "N", "Sc", "Ga", "Sc", "Sc", "N", "N", "N", "Sc", "N", "Ga", "Ga", "Ga", "N", "N", "Ga", "Ga", "N", "N", "N", "N", "Ga", "Ga", "Ga", "Ga", "Ga", "Ga", "Ga", "Ga", "Ga", "N", "N", "N", "N", "N", "N", "N", "Ga", "Ga", "Ga", "Ga", "Ga", "Ga", "Ga", "N", "N", "N", "N", "N", "N", "N", "Ga", "Ga", "Ga", "Ga", "Ga", "Ga", "Ga", "N", "N", "N", "N", "N", "N", "N", "Ga", "Ga", "Ga", "Ga", "Ga", "Ga", "Ga", "N", "N", "N", "N", "N", "N", "N", "Ga", "Ga", "Ga", "Ga", "Ga", "Ga", "Ga", "N", "N", "N", "N", "N", "N", "N", "Ga", "Ga", "Ga", "Ga", "Ga", "Ga", "Ga", "N", "N", "N", "N", "N", "N", "N", "Ga", "Ga", "Ga", "Ga", "Ga", "Ga", "Sc", "N", "N", "N", "N", "N", "N", "N", "Sc", "Sc", "Sc", "Ga", "Ga", "Ga", "Ga", "Ga", "Ga", "Ga", "Ga", "Sc", "Sc", "Sc", "Sc", "Ga", "Ga", "Ga", "Ga", "Ga", "Ga", "Ga", "Ga", "Sc", "Sc", "Sc", "Sc"], "cartesian_positions_angstrom": [[-2.785, 4.667, -13.832], [0.629, 3.158, -13.688], [-5.252, 6.015, -13.77], [-4.581, 9.81, -13.215], [-1.217, 6.468, -12.87], [1.044, 5.462, -12.617], [0.363, 0.899, -12.69], [-2.197, 8.815, -11.576], [-1.375, 2.862, -11.217], [-1.945, 6.84, -11.012], [1.573, 3.096, -10.93], [-5.064, 8.915, -10.546], [-3.788, 5.958, -11.136], [-0.289, 5.969, -10.094], [-5.581, 7.04, -10.378], [-0.117, 3.888, -9.989], [3.124, 3.989, -9.993], [-7.959, 8.375, -10.083], [-3.954, 4.891, -9.392], [-5.144, 6.368, -8.567], [-0.03, 3.712, -8.077], [3.08, 3.856, -8.063], [0.007, 5.6, -7.449], [-8.007, 8.315, -7.668], [-1.804, 6.316, -7.46], [-3.213, 4.06, -7.814], [1.574, 2.824, -7.426], [-1.665, 2.908, -7.423], [-4.852, 8.092, -7.516], [-1.731, 8.222, -7.51], [1.676, 1.018, -8.125], [-3.34, 9.03, -8.305], [-4.784, 8.246, -5.555], [-3.211, 5.503, -5.478], [-1.61, 8.349, -5.508], [-1.585, 2.771, -5.473], [0.032, 5.5, -5.442], [-0.002, -0.001, -5.597], [1.604, 2.754, -5.476], [-6.377, 9.179, -4.923], [-4.782, 6.431, -4.884], [-3.217, 9.217, -4.921], [-3.182, 3.677, -4.853], [-1.588, 6.466, -4.911], [3.208, 3.682, -4.907], [0.01, 3.676, -4.865], [-6.377, 9.204, -2.917], [-4.783, 6.443, -2.917], [-3.188, 9.204, -2.917], [-3.188, 3.682, -2.917], [-1.594, 6.443, -2.917], [3.188, 3.682, -2.917], [0.0, 3.682, -2.917], [-4.783, 8.284, -2.277], [-3.188, 5.522, -2.277], [-1.594, 8.284, -2.277], [-1.594, 2.761, -2.277], [0.0, 5.522, -2.277], [0.0, 0.0, -2.277], [1.594, 2.761, -2.277], [-4.783, 8.284, -0.32], [-3.188, 5.522, -0.32], [-1.594, 8.284, -0.32], [-1.594, 2.761, -0.32], [0.0, 5.522, -0.32], [0.0, 0.0, -0.32], [1.594, 2.761, -0.32], [-6.377, 9.204, 0.32], [-4.783, 6.443, 0.32], [-3.188, 9.204, 0.32], [-3.188, 3.682, 0.32], [-1.594, 6.443, 0.32], [3.188, 3.682, 0.32], [0.0, 3.682, 0.32], [-6.377, 9.204, 2.277], [-4.783, 6.443, 2.277], [-3.188, 9.204, 2.277], [-3.188, 3.682, 2.277], [-1.594, 6.443, 2.277], [3.188, 3.682, 2.277], [0.0, 3.682, 2.277], [-4.783, 8.284, 2.917], [-3.188, 5.522, 2.917], [-1.594, 8.284, 2.917], [-1.594, 2.761, 2.917], [0.0, 5.522, 2.917], [0.0, 0.0, 2.917], [1.594, 2.761, 2.917], [-4.784, 8.281, 4.865], [-3.193, 5.528, 4.86], [-1.596, 8.288, 4.872], [-1.595, 2.77, 4.855], [-0.0, 5.532, 4.862], [0.006, 0.002, 4.862], [1.602, 2.756, 4.859], [-6.375, 9.202, 5.525], [-4.782, 6.443, 5.529], [-3.197, 9.208, 5.515], [-3.187, 3.689, 5.514], [-1.602, 6.442, 5.516], [3.194, 3.691, 5.5], [0.007, 3.683, 5.489], [0.026, 3.687, 7.41], [3.208, 3.708, 7.426], [-1.628, 6.433, 7.455], [-3.233, 9.198, 7.454], [-3.19, 3.71, 7.454], [-6.352, 9.18, 7.471], [-4.775, 6.451, 7.479], [-1.619, 8.292, 8.067], [-0.005, 5.519, 8.06], [1.626, 2.772, 8.066], [-1.571, 2.795, 8.082], [4.77, 2.764, 8.107], [-3.201, 5.516, 8.176], [-4.786, 8.269, 8.186], [-1.652, 8.278, 9.965], [-0.047, 5.515, 9.964], [1.689, 2.772, 9.972], [-1.51, 2.867, 9.994], [4.742, 2.775, 10.029], [-3.188, 5.459, 10.176], [-4.84, 8.187, 10.347], [-1.6, 6.442, 10.683], [-3.217, 3.585, 10.74], [0.128, 3.682, 10.759], [3.216, 3.83, 10.778], [1.451, 1.024, 10.764], [-3.109, 9.279, 10.833], [-4.849, 6.157, 10.908], [1.611, 4.712, 12.084], [-0.613, 7.39, 12.293], [0.22, 1.719, 12.299], [-2.951, 9.618, 12.799], [2.883, 2.514, 13.496], [-0.833, 4.251, 13.6], [-3.024, 5.265, 13.768], [-2.992, 7.663, 14.424], [-5.681, 8.472, 14.287], [0.692, 5.932, 14.64], [-1.548, 2.041, 14.575], [1.063, 3.066, 15.488], [-5.155, 5.935, 15.627], [4.651, 2.558, 15.887], [-1.712, 5.443, 16.294], [-5.542, 9.08, 16.807], [0.854, 6.545, 17.074], [-2.961, 8.084, 16.96], [-1.449, 2.552, 17.003], [0.264, 4.286, 18.086], [-6.309, 7.094, 18.155], [2.72, 3.08, 17.993], [-3.716, 6.085, 18.389], [0.466, 1.452, 18.94], [-1.069, 7.012, 19.154], [-4.188, 9.032, 19.524], [-2.343, 3.69, 19.503]]}, "structure_relaxed_in_r2scan": {"lattice_angstrom": [[4.783, 2.761, 0.0], [-7.971, 8.284, 0.0], [0.799, -3.862, 34.407]], "species": ["Ga", "Ga", "Ga", "Ga", "Ga", "Ga", "Ga", "Sc", "Sc", "N", "Sc", "Ga", "Sc", "Sc", "N", "N", "N", "Sc", "N", "Ga", "Ga", "Ga", "N", "N", "Ga", "Ga", "N", "N", "N", "N", "Ga", "Ga", "Ga", "Ga", "Ga", "Ga", "Ga", "Ga", "Ga", "N", "N", "N", "N", "N", "N", "N", "Ga", "Ga", "Ga", "Ga", "Ga", "Ga", "Ga", "N", "N", "N", "N", "N", "N", "N", "Ga", "Ga", "Ga", "Ga", "Ga", "Ga", "Ga", "N", "N", "N", "N", "N", "N", "N", "Ga", "Ga", "Ga", "Ga", "Ga", "Ga", "Ga", "N", "N", "N", "N", "N", "N", "N", "Ga", "Ga", "Ga", "Ga", "Ga", "Ga", "Ga", "N", "N", "N", "N", "N", "N", "N", "Ga", "Ga", "Ga", "Ga", "Ga", "Ga", "Ga", "N", "N", "N", "N", "N", "N", "N", "Ga", "Ga", "Ga", "Ga", "Ga", "Ga", "Sc", "N", "N", "N", "N", "N", "N", "N", "Sc", "Sc", "Sc", "Ga", "Ga", "Ga", "Ga", "Ga", "Ga", "Ga", "Ga", "Sc", "Sc", "Sc", "Sc", "Ga", "Ga", "Ga", "Ga", "Ga", "Ga", "Ga", "Ga", "Sc", "Sc", "Sc", "Sc"], "cartesian_positions_angstrom": [[-2.751, 4.578, -13.869], [0.632, 3.059, -13.744], [-5.234, 5.962, -13.836], [-4.55, 9.864, -13.333], [-1.209, 6.418, -12.964], [1.073, 5.39, -12.661], [0.568, 0.811, -12.66], [-2.207, 8.854, -11.702], [-1.315, 2.812, -11.259], [-2.013, 6.874, -11.218], [1.608, 3.132, -10.95], [-5.053, 8.928, -10.547], [-3.844, 5.977, -11.134], [-0.415, 5.959, -10.198], [-5.658, 7.078, -10.375], [-0.097, 3.862, -10.013], [3.178, 3.972, -10.007], [-7.911, 8.334, -9.993], [-4.118, 4.853, -9.417], [-5.172, 6.376, -8.563], [-0.023, 3.786, -8.083], [3.082, 3.913, -8.075], [0.057, 5.607, -7.382], [-7.998, 8.358, -7.66], [-1.752, 6.361, -7.931], [-3.26, 4.108, -7.827], [1.592, 2.852, -7.434], [-1.652, 2.954, -7.431], [-4.852, 8.103, -7.48], [-1.721, 8.274, -7.455], [1.716, 1.046, -8.1], [-3.33, 9.034, -8.218], [-4.784, 8.227, -5.532], [-3.18, 5.5, -5.57], [-1.599, 8.306, -5.514], [-1.6, 2.795, -5.486], [0.01, 5.532, -5.46], [0.001, 0.003, -5.594], [1.596, 2.778, -5.487], [-6.377, 9.193, -4.907], [-4.774, 6.417, -4.864], [-3.212, 9.22, -4.901], [-3.182, 3.678, -4.818], [-1.604, 6.457, -4.862], [3.209, 3.69, -4.895], [0.005, 3.683, -4.846], [-6.377, 9.204, -2.917], [-4.783, 6.443, -2.917], [-3.188, 9.204, -2.917], [-3.188, 3.682, -2.917], [-1.594, 6.443, -2.917], [3.188, 3.682, -2.917], [0.0, 3.682, -2.917], [-4.783, 8.284, -2.277], [-3.188, 5.522, -2.277], [-1.594, 8.284, -2.277], [-1.594, 2.761, -2.277], [0.0, 5.522, -2.277], [0.0, 0.0, -2.277], [1.594, 2.761, -2.277], [-4.783, 8.284, -0.32], [-3.188, 5.522, -0.32], [-1.594, 8.284, -0.32], [-1.594, 2.761, -0.32], [0.0, 5.522, -0.32], [0.0, 0.0, -0.32], [1.594, 2.761, -0.32], [-6.377, 9.204, 0.32], [-4.783, 6.443, 0.32], [-3.188, 9.204, 0.32], [-3.188, 3.682, 0.32], [-1.594, 6.443, 0.32], [3.188, 3.682, 0.32], [0.0, 3.682, 0.32], [-6.377, 9.204, 2.277], [-4.783, 6.443, 2.277], [-3.188, 9.204, 2.277], [-3.188, 3.682, 2.277], [-1.594, 6.443, 2.277], [3.188, 3.682, 2.277], [0.0, 3.682, 2.277], [-4.783, 8.284, 2.917], [-3.188, 5.522, 2.917], [-1.594, 8.284, 2.917], [-1.594, 2.761, 2.917], [0.0, 5.522, 2.917], [0.0, 0.0, 2.917], [1.594, 2.761, 2.917], [-4.785, 8.275, 4.871], [-3.196, 5.525, 4.867], [-1.598, 8.284, 4.882], [-1.597, 2.765, 4.86], [-0.003, 5.528, 4.867], [0.005, -0.005, 4.87], [1.602, 2.749, 4.866], [-6.374, 9.194, 5.521], [-4.783, 6.44, 5.528], [-3.201, 9.202, 5.515], [-3.189, 3.685, 5.504], [-1.604, 6.439, 5.51], [3.194, 3.686, 5.49], [0.008, 3.679, 5.477], [0.023, 3.681, 7.41], [3.208, 3.698, 7.43], [-1.63, 6.427, 7.465], [-3.236, 9.189, 7.474], [-3.191, 3.704, 7.458], [-6.352, 9.167, 7.485], [-4.776, 6.446, 7.498], [-1.618, 8.284, 8.059], [-0.005, 5.513, 8.041], [1.623, 2.761, 8.043], [-1.573, 2.786, 8.058], [4.769, 2.757, 8.1], [-3.201, 5.508, 8.167], [-4.789, 8.261, 8.203], [-1.653, 8.275, 9.974], [-0.045, 5.511, 9.962], [1.67, 2.766, 9.965], [-1.507, 2.845, 9.989], [4.734, 2.769, 10.043], [-3.198, 5.445, 10.203], [-4.839, 8.175, 10.411], [-1.602, 6.436, 10.661], [-3.206, 3.566, 10.715], [0.119, 3.684, 10.711], [3.2, 3.811, 10.725], [1.446, 1.025, 10.748], [-3.102, 9.276, 10.825], [-4.855, 6.138, 10.915], [1.618, 4.682, 12.076], [-0.68, 7.336, 12.344], [0.287, 1.659, 12.386], [-2.9, 9.672, 12.825], [2.93, 2.57, 13.522], [-0.776, 4.326, 13.629], [-2.998, 5.333, 13.712], [-2.972, 7.702, 14.442], [-5.625, 8.544, 14.345], [0.759, 6.01, 14.668], [-1.542, 2.117, 14.59], [1.094, 3.102, 15.52], [-5.157, 5.92, 15.611], [4.637, 2.6, 15.955], [-1.701, 5.486, 16.279], [-5.551, 9.113, 16.872], [0.876, 6.581, 17.117], [-2.964, 8.116, 16.973], [-1.385, 2.579, 17.033], [0.226, 4.36, 18.139], [-6.286, 7.082, 18.21], [2.71, 3.149, 18.063], [-3.712, 6.081, 18.362], [0.503, 1.49, 19.01], [-1.088, 7.022, 19.202], [-4.153, 9.07, 19.534], [-2.301, 3.719, 19.535]]}}, {"contact_face": "(011)", "contact_strains_percent": [5.5, -0.6], "area_angstrom2": 44.0, "formula": "Ga66N44Sc16", "electron_barrier_eV": 0.25, "hole_barrier_eV": 2.9, "interface_energy_J_per_m2": 0.62, "rough_electron_barrier_at_the_opposite_face_eV": 0.39, "k_mesh": [6, 4, 1], "largest_force_eV_per_angstrom": 0.106, "relaxation_settled": true, "thickest_mixed_layer_angstrom": 1.3, "contact_atoms": 41, "contact_atoms_over_3.6_angstrom_from_the_semiconductors": 22, "structure_from_the_learned_potential": {"lattice_angstrom": [[4.783, 2.761, 0.0], [-6.377, 5.523, 0.0], [-0.002, 2.141, 39.542]], "species": ["Ga", "Ga", "Ga", "Sc", "Ga", "Sc", "Ga", "Sc", "Ga", "N", "Ga", "Sc", "N", "Sc", "N", "Ga", "N", "Ga", "N", "Ga", "N", "Ga", "N", "N", "Ga", "Ga", "Ga", "Ga", "Ga", "Ga", "N", "N", "N", "N", "N", "Ga", "Ga", "Ga", "Ga", "Ga", "N", "N", "N", "N", "N", "Ga", "Ga", "Ga", "Ga", "Ga", "N", "N", "N", "N", "N", "Ga", "Ga", "Ga", "Ga", "Ga", "N", "N", "N", "N", "N", "Ga", "Ga", "Ga", "Ga", "Ga", "N", "N", "N", "N", "N", "Ga", "Ga", "Ga", "Ga", "Ga", "N", "N", "N", "N", "N", "Ga", "Ga", "Ga", "Ga", "Ga", "N", "N", "N", "N", "N", "Sc", "Sc", "Ga", "Sc", "N", "Ga", "Ga", "Ga", "Ga", "Sc", "Ga", "Ga", "Sc", "Sc", "Sc", "Ga", "Ga", "Ga", "Ga", "Ga", "Ga", "Ga", "Ga", "Sc", "Sc", "Sc", "Sc", "Ga", "Ga", "Ga", "Ga"], "cartesian_positions_angstrom": [[-4.642, 4.802, -15.063], [-1.021, 2.459, -14.497], [3.819, 2.778, -13.782], [-1.203, 5.634, -13.537], [-3.09, 3.613, -13.557], [1.531, 1.212, -13.238], [1.086, 3.897, -13.218], [-1.625, 2.168, -11.358], [-1.657, 7.666, -11.299], [1.501, 0.587, -11.326], [0.019, 4.624, -10.87], [-3.175, 4.961, -10.942], [3.457, 3.265, -10.141], [1.776, 2.116, -9.97], [-3.215, 2.966, -10.307], [3.392, 3.614, -8.181], [-3.118, 5.545, -8.951], [-3.181, 3.465, -8.447], [1.688, 2.604, -7.683], [-4.394, 6.087, -7.533], [-1.596, 2.709, -7.565], [-1.694, 6.301, -7.872], [-6.259, 5.415, -7.439], [0.016, 5.468, -7.541], [-0.032, 3.622, -8.316], [-3.184, 5.538, -5.512], [-1.599, 2.767, -5.568], [0.038, 5.518, -5.524], [-0.008, -0.018, -5.44], [1.59, 2.758, -5.558], [-4.819, 6.476, -4.837], [-3.172, 3.677, -4.888], [-1.559, 6.424, -4.86], [3.169, 3.683, -4.925], [0.004, 3.671, -4.937], [-4.783, 6.443, -2.917], [-3.188, 3.682, -2.917], [-1.594, 6.443, -2.917], [3.188, 3.682, -2.917], [0.0, 3.682, -2.917], [-3.188, 5.522, -2.277], [-1.594, 2.761, -2.277], [0.0, 5.522, -2.277], [0.0, 0.0, -2.277], [1.594, 2.761, -2.277], [-3.188, 5.522, -0.32], [-1.594, 2.761, -0.32], [0.0, 5.522, -0.32], [0.0, 0.0, -0.32], [1.594, 2.761, -0.32], [-4.783, 6.443, 0.32], [-3.188, 3.682, 0.32], [-1.594, 6.443, 0.32], [3.188, 3.682, 0.32], [0.0, 3.682, 0.32], [-4.783, 6.443, 2.277], [-3.188, 3.682, 2.277], [-1.594, 6.443, 2.277], [3.188, 3.682, 2.277], [0.0, 3.682, 2.277], [-3.188, 5.522, 2.917], [-1.594, 2.761, 2.917], [0.0, 5.522, 2.917], [0.0, 0.0, 2.917], [1.594, 2.761, 2.917], [-3.187, 5.525, 4.861], [-1.594, 2.766, 4.859], [0.001, 5.532, 4.857], [0.003, -0.001, 4.858], [1.593, 2.761, 4.858], [-4.783, 6.441, 5.521], [-3.188, 3.685, 5.523], [-1.596, 6.443, 5.524], [3.19, 3.682, 5.502], [0.0, 3.693, 5.505], [3.19, 3.676, 7.427], [0.006, 3.712, 7.431], [-3.186, 3.694, 7.458], [-1.598, 6.44, 7.461], [-4.789, 6.432, 7.456], [-1.572, 2.761, 8.076], [1.581, 2.768, 8.073], [-1.612, 8.275, 8.121], [-3.187, 5.524, 8.14], [0.005, 5.544, 8.143], [-1.523, 2.714, 9.971], [1.552, 2.741, 9.983], [4.719, 2.759, 10.049], [-3.212, 5.526, 10.08], [0.045, 5.61, 10.075], [1.542, 0.914, 10.657], [3.122, 3.669, 10.746], [-3.077, 3.643, 10.779], [0.018, 3.762, 10.814], [-1.603, 6.428, 10.866], [-1.601, 4.328, 12.22], [1.789, 4.273, 12.36], [1.705, 1.339, 12.606], [-1.804, 7.364, 12.845], [-1.952, 2.809, 13.529], [-0.251, 1.928, 13.921], [-3.689, 5.136, 13.972], [-0.346, 5.718, 14.622], [2.879, 2.79, 14.923], [-2.314, 3.109, 15.57], [0.627, 3.539, 15.763], [-2.518, 6.222, 15.938], [-5.539, 5.732, 15.965], [2.647, 2.616, 17.803], [-0.525, 5.343, 17.754], [-0.234, 2.181, 17.825], [-3.458, 4.909, 17.91], [-2.524, 2.687, 18.708], [-5.763, 5.437, 18.797], [0.836, 3.605, 19.864], [-2.372, 6.329, 19.908], [-1.458, 4.096, 20.751], [1.702, 1.352, 20.771], [0.429, 6.419, 20.811], [3.579, 3.689, 20.823], [0.536, 3.291, 22.761], [-2.527, 5.913, 22.829], [-2.264, 2.805, 22.815], [-5.607, 5.464, 22.714], [0.3, 6.173, 23.677], [3.287, 3.307, 23.752]]}, "structure_relaxed_in_r2scan": {"lattice_angstrom": [[4.783, 2.761, 0.0], [-6.377, 5.523, 0.0], [0.15, 2.106, 39.182]], "species": ["Ga", "Ga", "Ga", "Sc", "Ga", "Sc", "Ga", "Sc", "Ga", "N", "Ga", "Sc", "N", "Sc", "N", "Ga", "N", "Ga", "N", "Ga", "N", "Ga", "N", "N", "Ga", "Ga", "Ga", "Ga", "Ga", "Ga", "N", "N", "N", "N", "N", "Ga", "Ga", "Ga", "Ga", "Ga", "N", "N", "N", "N", "N", "Ga", "Ga", "Ga", "Ga", "Ga", "N", "N", "N", "N", "N", "Ga", "Ga", "Ga", "Ga", "Ga", "N", "N", "N", "N", "N", "Ga", "Ga", "Ga", "Ga", "Ga", "N", "N", "N", "N", "N", "Ga", "Ga", "Ga", "Ga", "Ga", "N", "N", "N", "N", "N", "Ga", "Ga", "Ga", "Ga", "Ga", "N", "N", "N", "N", "N", "Sc", "Sc", "Ga", "Sc", "N", "Ga", "Ga", "Ga", "Ga", "Sc", "Ga", "Ga", "Sc", "Sc", "Sc", "Ga", "Ga", "Ga", "Ga", "Ga", "Ga", "Ga", "Ga", "Sc", "Sc", "Sc", "Sc", "Ga", "Ga", "Ga", "Ga"], "cartesian_positions_angstrom": [[-4.562, 4.852, -14.778], [-1.152, 2.265, -14.018], [3.529, 2.612, -12.947], [-1.291, 5.777, -13.362], [-3.184, 3.747, -13.079], [1.346, 0.937, -12.727], [0.987, 3.786, -12.814], [-1.447, 2.687, -10.977], [-1.586, 7.848, -10.503], [1.59, 0.726, -10.197], [0.092, 5.351, -10.905], [-2.926, 5.369, -10.53], [3.432, 3.677, -9.949], [1.641, 2.811, -10.232], [-3.149, 3.418, -9.981], [3.28, 3.705, -8.03], [-3.174, 5.465, -7.518], [-3.206, 3.564, -8.066], [1.603, 2.731, -7.612], [-4.778, 6.351, -8.119], [-1.596, 2.745, -7.39], [-1.583, 6.461, -8.171], [-6.342, 5.5, -7.398], [-0.043, 5.494, -7.443], [-0.116, 3.701, -8.249], [-3.181, 5.504, -5.53], [-1.587, 2.754, -5.473], [-0.009, 5.502, -5.507], [0.013, -0.02, -5.471], [1.59, 2.747, -5.569], [-4.768, 6.442, -4.886], [-3.195, 3.674, -4.868], [-1.599, 6.42, -4.863], [3.179, 3.658, -4.878], [0.02, 3.663, -4.872], [-4.783, 6.443, -2.917], [-3.188, 3.682, -2.917], [-1.594, 6.443, -2.917], [3.188, 3.682, -2.917], [0.0, 3.682, -2.917], [-3.188, 5.522, -2.277], [-1.594, 2.761, -2.277], [0.0, 5.522, -2.277], [0.0, 0.0, -2.277], [1.594, 2.761, -2.277], [-3.188, 5.522, -0.32], [-1.594, 2.761, -0.32], [0.0, 5.522, -0.32], [0.0, 0.0, -0.32], [1.594, 2.761, -0.32], [-4.783, 6.443, 0.32], [-3.188, 3.682, 0.32], [-1.594, 6.443, 0.32], [3.188, 3.682, 0.32], [0.0, 3.682, 0.32], [-4.783, 6.443, 2.277], [-3.188, 3.682, 2.277], [-1.594, 6.443, 2.277], [3.188, 3.682, 2.277], [0.0, 3.682, 2.277], [-3.188, 5.522, 2.917], [-1.594, 2.761, 2.917], [0.0, 5.522, 2.917], [0.0, 0.0, 2.917], [1.594, 2.761, 2.917], [-3.189, 5.532, 4.871], [-1.596, 2.774, 4.867], [-0.0, 5.539, 4.864], [0.001, 0.006, 4.866], [1.591, 2.767, 4.868], [-4.786, 6.449, 5.516], [-3.189, 3.693, 5.516], [-1.595, 6.452, 5.514], [3.188, 3.691, 5.494], [-0.001, 3.702, 5.498], [3.188, 3.689, 7.435], [0.001, 3.73, 7.441], [-3.188, 3.708, 7.47], [-1.596, 6.457, 7.468], [-4.793, 6.447, 7.472], [-1.573, 2.776, 8.06], [1.578, 2.787, 8.057], [-1.617, 8.29, 8.11], [-3.185, 5.543, 8.116], [0.003, 5.56, 8.133], [-1.538, 2.728, 9.981], [1.55, 2.771, 9.986], [4.712, 2.777, 10.068], [-3.202, 5.547, 10.083], [0.048, 5.622, 10.106], [1.542, 0.93, 10.603], [3.109, 3.694, 10.722], [-3.076, 3.688, 10.728], [0.016, 3.774, 10.787], [-1.603, 6.454, 10.845], [-1.616, 4.268, 12.26], [1.788, 4.131, 12.489], [1.672, 1.32, 12.58], [-1.829, 7.279, 12.89], [-2.011, 2.79, 13.538], [-0.294, 1.884, 13.902], [-3.737, 5.099, 13.956], [-0.286, 5.656, 14.671], [2.935, 2.781, 15.018], [-2.3, 3.04, 15.616], [0.632, 3.429, 15.748], [-2.491, 6.172, 15.908], [-5.509, 5.695, 15.994], [2.651, 2.548, 17.865], [-0.509, 5.277, 17.75], [-0.235, 2.121, 17.866], [-3.44, 4.889, 17.922], [-2.542, 2.641, 18.7], [-5.749, 5.377, 18.838], [0.88, 3.508, 19.927], [-2.339, 6.248, 19.962], [-1.405, 4.024, 20.811], [1.736, 1.25, 20.863], [0.455, 6.328, 20.922], [3.609, 3.649, 20.905], [0.552, 3.273, 22.832], [-2.416, 5.796, 22.901], [-2.281, 2.798, 22.862], [-5.582, 5.418, 22.805], [0.307, 6.108, 23.849], [3.342, 3.426, 23.862]]}}], "notes_on_the_results": {"notes": ["in cell 1 one or more of the contact's atoms have at least four N neighbours, as in their nitride, which the mixed layer's thickness can miss; the barrier is that of this reacted interface", "at electron barriers under 0.29 eV the Fermi level is inside r²SCAN's own conduction band, whose electrons may hold the barrier up", "the search could add or remove atoms at the chemical potentials given, as if from a reservoir, and the interface energy includes what that gained; had the two crystals been their only source, with pure elements left over, the same cells would give 1.53 J/m², or less if those elements reacted in turn"]}, "run_times": ["structure search with the learned potential PET-MAD, 2 runs (126 to 157 atoms): 604 to 699 s each on 16 vCPUs (AMD EPYC).", "r²SCAN relaxation in our DFT code, 2 runs (126 to 157 atoms): 257 to 399 s each on 16 vCPUs (AMD EPYC).", "r²SCAN single point in our DFT code (157 atoms): 684 s on 16 vCPUs (Intel Xeon).", "r²SCAN single point in our DFT code (126 atoms): 277 s on 16 vCPUs (Intel Xeon)."]}